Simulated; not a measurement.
{"property": "XPS core-level shifts at a defect", "host": "α-Al₂O₃", "formula": "Al2O3", "space_group": "R-3c", "defect": "Y on a site of Al next to Y on a site of Al", "symbol": "Y_Al–Y_Al(0)", "charge": 0, "series": ["Core-level shifts of Y in α-Al₂O₃", "Core-level shifts of the host's atoms around a guest on a site of Al next to Y on a site of Al in α-Al₂O₃"], "method": "Every value is calculated by DFT, and not measured, in the plane-wave PAW program VASP 6.6.1. The cell has 190 sites, on a lattice from r²SCAN in our DFT code, with one mean-value k-point, a cutoff of 410 eV and the PAW files Al_GW, O and Y_sv. The start is the lowest state of this charge in an earlier search of many sites, shapes and spins, in r²SCAN and HSE06. Its relaxation is in the meta-GGA r²SCAN, as a closed shell. That state's bonds, charges and core levels are used to choose at most three atoms, within 5.5 Å of the defect. On that structure, r²SCAN, the screened hybrid HSE06 and the GGA PBEsol give each one's binding energy as the difference of two total energies (ΔSCF), without and with a whole core hole. Its electron leaves the cell, the valence electrons relax, and the atoms and the other core electrons are held. The hole has no spin, and there is no spin–orbit coupling. Such an energy holds a constant of the PAW file, so only its shift is given, from a reference in the same supercell. Our own code aligns each cell with the perfect one by its far atoms' core levels, and takes out the potential of a charged defect's images, as Kumagai and Oba's point charges (Phys. Rev. B 89, 195205) in the crystal's calculated static permittivity. Bader charges are from critic2, with the smooth valence density summed in the whole density's basins, so they can differ from all-electron ones. The warm-ups start from neutral atoms' density, which in a charged cell draws a harmless warning from VASP's mixer (BRMIX).", "definitions": "A positive shift is to a higher binding energy. It's that between two peaks of one sample, with one Fermi level, in the limit of few defects. A defect that moves the Fermi level also moves all the peaks together, which isn't counted. A charged defect's own potential is counted, with no screening by free carriers or by a nearby defect of the other sign. The initial-state part is from the Kohn–Sham core level in the ground state, and the screening part is the rest, which is negative where the electrons screen the hole better than at the reference. The final state is the one that an SCF with a closed shell reached, and there are no satellites, widths or intensities. Few atoms lie beside a dilute defect, so a shift doesn't show that its peak could be seen. A small v is a vacancy.", "lab_check": "This method missed its lab check, whose mark was a mean miss of 25%. On 36 shifts of a host's atom with one or two known bonds changed, r²SCAN's mean miss was 0.63 eV, or 56% of the measured shifts' mean size (59% in HSE06 and 52% in PBEsol). Of the 34 that were measured at 0.3 eV or more, it gave 33 the right sign and 1 almost no shift, but it gave the smaller shift of Si–H in silicon the wrong sign. All are lines of O, C, Si, Ge or As, so no metal's line was checked, and none was measured at a lone defect in a bulk crystal. They are of the same bond at a surface, at an interface or in a film, where its strain, screening and charge differ. Our shift was too large in 13 of the 14 where our defect was charged (mostly O–H), and too small in 15 of the 22 where it was neutral. On 6 shifts between two forms of a guest, mostly in heavily doped or implanted samples, r²SCAN's mean miss was 2.55 eV (89%), with every sign right. Most of that miss is from two shifts in SiO₂ between forms of opposite charge, which it made about 2.5 times too large.", "known_error": "In our tests in r²SCAN, a cell about twice as large moved 35 shifts at 16 charged defects by a mean 0.02 eV (1.5% of their mean size) and at most 0.08, and 12 shifts at 6 neutral ones by a mean 0.04 eV (6%) and at most 0.15, at a deep defect in silicon. A cutoff of 600 eV with harder PAW files for the light elements moved 20 shifts by a mean 0.01 eV (0.7%). Like atoms' core levels in the perfect cells differ by up to 0.04 eV, and mostly by under 0.01, so a shift of under 0.1 eV means little. Searching 61 defects again, with three times the random moves, found a lower state at 7 of their 183 stable charges (4%).", "lines": [{"line": "Y 3d", "atom": "Y1", "which": "the defect's own Y", "neighbours_in_r²SCAN": "7 O at 2.06 to 3.04 Å", "Bader_charge_in_r²SCAN_e": 2.17, "against": "the line of Y_Al(0) in the same crystal", "shift_eV": {"r²SCAN": -0.03, "HSE06": -0.03, "PBEsol": -0.03}, "agreement_between_methods": "The three methods agree that it's within 0.1 eV of zero. They span 0.00 eV.", "parts_in_r²SCAN_eV": {"initial_state": -0.01, "screening": -0.02}, "alignment_and_images_included_in_r²SCAN_eV": 0.04, "reference_sites_in_r²SCAN": [{"neighbours": "6 O at 2.06 to 2.29 Å", "Bader_charge_e": 2.17}]}, {"line": "Y 3d", "atom": "Y2", "which": "the defect's own Y", "neighbours_in_r²SCAN": "9 O at 2.05 to 3.06 Å", "Bader_charge_in_r²SCAN_e": 2.17, "against": "the line of Y_Al(0) in the same crystal", "shift_eV": {"r²SCAN": 0.04, "HSE06": 0.05, "PBEsol": 0.04}, "agreement_between_methods": "The three methods agree that it's within 0.1 eV of zero. They span 0.01 eV.", "parts_in_r²SCAN_eV": {"initial_state": 0.08, "screening": -0.04}, "alignment_and_images_included_in_r²SCAN_eV": 0.04, "reference_sites_in_r²SCAN": [{"neighbours": "6 O at 2.06 to 2.29 Å", "Bader_charge_e": 2.17}]}, {"line": "O 1s", "atom": "O4", "which": "the O whose bonds the defect changes most, or one of several such, which is on or near a site of its own, 2.1 Å from the nearest part of the defect", "neighbours_in_r²SCAN": "2 Al at 1.81 to 1.94 Å and 2 Y at 2.06 to 2.22 Å", "Bader_charge_in_r²SCAN_e": -1.54, "against": "the line of O in the perfect crystal", "shift_eV": {"r²SCAN": -0.76, "HSE06": -0.72, "PBEsol": -0.71}, "agreement_between_methods": "The three methods agree on the sign. They span 0.05 eV, or 7% of their mean size.", "parts_in_r²SCAN_eV": {"initial_state": -0.53, "screening": -0.23}, "alignment_and_images_included_in_r²SCAN_eV": 0.07, "reference_sites_in_r²SCAN": [{"neighbours": "4 Al at 1.86 to 1.97 Å", "Bader_charge_e": -1.67}]}], "structure_in_r²SCAN": {"shape": "One Y lies 0.32 Å from a 6-fold site of Al, with 7 O at 2.06 to 3.04 Å. One Y lies 0.35 Å from a 6-fold site of Al, with 8 O at 2.05 to 3.04 Å. Those two atoms are 3.53 Å apart.", "largest_force_eV_per_Å": 0.01, "triplet_above_the_closed_shell_at_this_structure_and_k_point_eV": 7.27, "nearest_and_most_shifted_atoms": {"columns": "atom, x, y and z (Å from the defect's middle), Bader charge (e), and initial-state shift (eV; Al 2p, O 1s and Y 3d) from its own site in the perfect crystal, or for one of the defect's own atoms from its reference", "rows": ["Y1 0.015 -1.385 -1.097 +2.17 -0.01", "Y2 -0.015 1.385 1.097 +2.17 +0.08", "O3 0.929 3.131 1.616 -1.60 -0.28", "O4 -0.985 0.346 -0.609 -1.54 -0.53", "O5 -2.000 1.235 1.655 -1.60 -0.31", "O6 -1.070 -3.057 -0.535 -1.60 -0.28", "O7 2.009 -1.560 -0.552 -1.60 -0.29", "O8 1.080 -0.334 1.553 -1.61 +0.02", "O9 0.725 -0.058 -2.814 -1.62 -0.34", "O10 0.818 -2.703 -2.800 -1.63 -0.29", "O11 -1.517 -1.458 -2.809 -1.63 -0.30", "O12 1.526 1.263 -0.636 -1.63 -0.10", "O13 -0.694 2.770 -0.655 -1.62 -0.43", "Al14 -0.014 1.418 -1.898 +2.51 -0.09", "Al15 0.011 -1.402 -4.030 +2.51 -0.13", "Al16 0.042 4.187 0.231 +2.51 -0.10", "O17 -0.712 -0.122 3.669 -1.68 +0.32"]}, "references": {"Y_Al(0)": "One Y lies 0.32 Å from a 6-fold site of Al, with 6 O at 2.06 to 2.29 Å."}, "primitive_cell_Å": ["-4.7596 0.0000 0.0000", "2.3798 -4.1219 0.0000", "-2.3798 1.3740 4.3321"], "supercell_matrix": [[-2, -3, -1], [0, 2, -1], [3, 0, -1]], "nearest_image_Å": 12.7}, "run_times": ["r²SCAN relaxation in VASP, with core levels and a triplet's single point, 2 runs (190 atoms): 517 to 634 s each on 16 vCPUs (AMD EPYC, Intel Xeon).", "r²SCAN relaxation of the perfect cell in VASP, with core levels and Bader charges (190 atoms): 284 s on 16 vCPUs (AMD EPYC).", "r²SCAN single point in VASP, and its Bader charges in critic2, 3 runs (190 atoms): 205 to 226 s each on 16 vCPUs (AMD EPYC, Intel Xeon).", "r²SCAN single points without a core hole and with each, in VASP, from a semilocal warm-up, 3 runs (190 atoms): 305 to 1,026 s each on 16 vCPUs (AMD EPYC).", "HSE06 single point without a core hole, in VASP, from a semilocal warm-up, 3 runs (190 atoms): 874 to 1,227 s each on 16 vCPUs (AMD EPYC, Intel Xeon).", "HSE06 single point with a core hole, in VASP, from a semilocal warm-up, 5 runs (190 atoms): 1,090 to 1,561 s each on 16 vCPUs (AMD EPYC, Intel Xeon).", "PBEsol single points without a core hole and with each, in VASP, from a semilocal warm-up, 3 runs (190 atoms): 247 to 541 s each on 16 vCPUs (AMD EPYC, Intel Xeon).", "PBEsol single point without a core hole, in VASP, from a semilocal warm-up (190 atoms): 63 s on 16 vCPUs (Intel Xeon)."]}